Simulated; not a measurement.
{"film": "amorphous Sn–Zn oxide (Sn:Zn = 1:2)", "defect": "one H in an oxygen vacancy", "series": "Single H atoms in oxygen vacancies in amorphous Sn–Zn oxide (Sn:Zn = 1:2), from site to site", "method": "Plane-wave PAW DFT in our DFT code, at the one k-point (¼, ¼, ¼) and at the film's own fixed lattice. r²SCAN found the structures, with the middle of a smooth cutoff at 330 eV in the searches and then at 540 eV. HSE06, DD-PBE0 and HISS are single points at those structures, at 510 eV. DD-PBE0 has 1/ε∞ = 0.269 of exact exchange, by the film's calculated ε∞, and HISS is a double range-separated hybrid. An even number of electrons was relaxed without spin, and then tested for a lower magnetic state in r²SCAN, but in the hybrids only at saddles with a narrow gap. \"HSE06, relaxed\" is no single point, but has each structure converged again in HSE06. At each charge DFT relaxed starting structures about the site, and for a full shell that stayed there a learned potential proposed more. The lowest form at the site was taken, which needn't be the lowest in the cell. Where hops were searched, it then settled, step by step, into any lower minimum that it reaches with its electrons kept, either over less than 0.2 eV or, if that minimum is no hop away, by a way no higher than its lowest hop. Values are for the settled form unless they say otherwise. Only forms with the H on metal were searched, and a hydroxyl beside trapped electrons may lie lower, as one did by 1.1 eV in r²SCAN in a cell of amorphous SnO₂. Further electrons count as the defect's if a metal within 4.2 Å of the H has a good share of them, so their trap may be a new bond beside it. Some starts at −1 moved metals, an O or the H by 1 to 3 Å to make room for one, and how fast such a form arises is unknown. The learned potential followed up only the first round of those starts, and only where that gave a new or lower form. A formation energy has the Fermi level at the conduction edge, counts O from ½O₂ and H from ½H₂ at rest, and has Kumagai and Oba's correction for a charge's images. A level (q/q′) is the Fermi level at which those charges tie. Levels are counted from the same method's conduction edge in the perfect cell, with its atoms at rest, so a negative one is in the gap and a positive one in the band. That edge is at Γ, from a 2×2×2 mesh. Electrons that spread over more than a quarter of the atoms are the band's, and give no value. Atoms' shares and charges, lengths and harmonic wavenumbers are r²SCAN's. A free energy adds the ideal gas and three modes for each atom that comes or goes, and no other change in the film's vibrations or edges. To see whether the glass itself had relaxed, each full shell's form was undone, with any missing O put back in the best of up to 25 holes. A form one hop away wasn't, and may include such a gain. It's the end of one of the lowest few hops, and others may end lower. A metal counts as bonded to O and to H within 2.6 and 2.35 Å for Sn and 2.5 and 2.25 Å for Zn. A bond to O is broken or made if it passes that by 0.15 Å on both sides. Coordinates are in Å from the O, the vacant site, the H or the middle of two H.", "film's_making": "The film is modelled by 6 cubic and periodic cells of 154 atoms, with no surface and no hydrogen of their own. They're fully oxidised (Sn at +4, Zn at +2), so no cation dopes them, and they have no carriers. A learned potential cooled each from a melt, at 30 K/ps from 1,900 to 700 K, at no pressure. Its cations began mixed at random, and cells so small can't show whether they would separate. 1 more of this film's cells was dropped for beginning to crystallise. r²SCAN relaxed the cells to zero pressure, though a cube keeps a shear stress, mostly of 1 to 2 GPa, and aged them: it put a vacancy (neutral, and +2) or a proton at each O, or a hydride beside each metal atom, relaxed, undid that and relaxed again, and kept forms that were over 0.04 eV lower with no O–O or metal–metal bond. A wider search can still find lower ones. A sputtered or ALD film isn't made so, and its structure may differ.", "known_errors": "A random sample of defects was repeated, across some tens of amorphous oxides of In or Sn with various other cations. At the same structures, 34 r²SCAN levels differed in VASP by 0.03 eV, and 70 formation energies by 0.05 (root mean squares; 2 and 4% of the gap). From each method's conduction edge, 136 levels lay on average 0.53 eV higher in r²SCAN than in the RPA with G₀W₀'s edge, and 0.38 higher in HSE06 (20 and 14% of G₀W₀'s gap). DD-PBE0's and HISS's differed from the RPA's by 2 and 4% of it (root mean squares), though their gaps are 19 and 23% wider. None of those was a one-electron level, or that of a hydroxyl's own search. The following tests are of the same methods in amorphous In–Ga–Zn oxides, and not in this film. At 34 sites r²SCAN's search was repeated with twice the effort and another seed. Of their 60 forms, 49 kept their energy within 0.05 eV. Seven came out lower, by up to 0.4 eV (about 30% of r²SCAN's gap), and four higher, by up to 0.75. Forms in five compositions were relaxed again in cells eight times as large, in r²SCAN at the lower cutoff and with no new search. Some bare vacancies then gave their electrons to the band, and fell by 0.4 to 1.5 eV (30% of r²SCAN's gap or more), so the small cell can hold forms that a film wouldn't. They were all three neutral ones whose filled level lay within 0.3 eV of the conduction edge, three of 13 from there to 0.7, and seven of nine at +1 within 0.6, but none of 13 deeper forms. With electrons kept at the defect, 39 levels moved by 0.05 eV (root mean square; 4% of that gap), and 81 formation energies by 0.06, but 20 others, in which more than five atoms move over 0.5 Å, by 0.18 (15%). Those tests were made before starts that rearrange the film were added at −1. With about twice the starts, that form's energy then stayed within 0.05 eV at 11 of 16 sites, fell at two, by up to 0.7 eV (about half of r²SCAN's gap), and rose at three, by up to 0.5. In cells eight times as large, 20 forms with two electrons trapped beside one H were relaxed again too. Five of the nine whose filled level lay over r²SCAN's conduction edge or within 0.3 eV of it gave them to the band, but none of 11 deeper ones. With their electrons kept, their levels moved by 0.05 eV (root mean square; 3% of r²SCAN's gap).", "lab_check": "Nothing that this method gives for defects in this film has been checked against measurements. Against six measured amorphous oxides with Sn or Mg, HSE06's gaps were on average 31% too narrow, and HISS's and DD-PBE0's 12 and 15% off (root mean squares). What follows is of the same method in oxides of In, Ga and Zn alone. We found no measured thermodynamic level or formation energy of this defect in an amorphous film, so those and their trends with composition are unchecked. In crystalline ZnO, r²SCAN makes H on an O site a shallow donor, as is observed. Five of hydrogen's harmonic wavenumbers in crystalline ZnO and In₂O₃ were 5.3% from measured ones in r²SCAN (root mean square, with the stretches' anharmonicity taken out), which just misses our bar of 5%. This defect's two were 8% low and 5% high. HSE06's gap of amorphous InGaZnO₄ is 21% under measured ones, and DD-PBE0's and HISS's are 8 to 9% over.", "cell": {"atoms": "Sn22 Zn44 O88", "side_Å": 12.36, "film's_density_g/cm³": 5.98}, "site": "cell 1, site 134 (Sn2Zn2), an O that was chosen at random, apart from its cell's others", "that_O_in_the_perfect_film": {"its_metals_(and_how_many_O_each_has)": "Zn at 1.95 Å (5 O), Sn at 2.00 Å (5 O), Sn at 2.12 Å (6 O), Zn at 2.46 Å (5 O)", "Bader_charge_e": -1.3, "electron's_potential_energy_over_the_mean_at_O_eV": -0.25, "atoms_within_3.5_Å_xyz": "O 0.00 0.00 0.00; Zn -1.03 1.54 -0.64; Sn -0.40 -1.91 0.46; Sn 1.89 -0.12 -0.96; Zn 1.12 1.41 1.67; O 1.63 -1.98 -0.07; O 0.96 1.49 -1.91; O -0.55 2.39 1.35; O -2.30 -1.35 0.98; O 2.72 1.10 0.42; O 1.71 -0.19 2.68; O 1.25 -0.96 -2.79; O -2.80 1.01 -1.23; O -0.99 -2.85 -1.19; Zn -3.05 -1.03 -0.77"}, "cell's_gap_eV": {"r²SCAN": 1.38, "HSE06": 2.49, "DD-PBE0": 3.38, "HISS": 3.44, "HSE06, relaxed": 2.54}, "calculated_static_permittivity_in_the_correction": 14.5, "charges": [{"charge": "+1", "starting_structures": "25", "hydrogen_is": "H on metal", "hydrogen": [{"nearest_O_Å": 2.487, "its_metals": "Zn at 1.64 Å (3 O), Zn at 1.69 Å (3 O)", "Bader_charge_e": -0.41}], "from_the_chosen_site_Å": 3.05, "film's_change": {"furthest_move": "Zn by 1.19 Å", "move_over_0.5_Å": "6 Zn, 3 O and 1 Sn", "bonds_broken": "7 Zn–O", "bonds_made": "3 Sn–O and 6 Zn–O"}, "atoms_within_3.5_Å_xyz": "H 0.00 0.00 0.00; Zn 0.30 -1.46 0.68; Zn 0.09 1.65 0.35; O -0.72 -1.61 -1.76; O 1.46 1.61 1.75; O 1.09 2.24 -1.25; O 0.21 -1.04 2.60; Zn -2.82 1.05 -0.13; O -1.68 2.32 0.96; O -2.86 -0.53 0.83; Zn -2.17 -2.07 -0.50; O -1.31 -2.62 1.17; O 1.39 -2.87 -0.14; Zn 2.79 1.45 -0.85; O 3.37 -0.17 0.11; Sn -1.93 -1.16 2.67; Zn 0.42 1.05 3.31", "H's_wavenumbers_cm⁻¹": [1717, 895, 429], "formation_energy_eV": {"r²SCAN": 3.07, "HSE06": 3.23, "DD-PBE0": 3.65, "HISS": 4.01, "HSE06, relaxed": 3.25}, "of_which_the_images'_correction_in_r²SCAN_eV": 0.03, "formation_energy_at_the_chosen_site,_before_it_settles_eV": {"r²SCAN": 3.11, "HSE06": 3.26, "DD-PBE0": 3.69, "HISS": 4.15, "HSE06, relaxed": 3.26}, "to_add_for_a_free_energy_eV": {"note": "Those two gases can't be in equilibrium together. In H₂, water sets a far lower potential for O, which wasn't calculated."}}, {"charge": "0", "starting_structures": "9, of which 6 gave electrons to the conduction band", "hydrogen_is": "H on metal", "hydrogen": [{"nearest_O_Å": 2.451, "its_metals": "Zn at 1.95 Å (4 O), Sn at 2.00 Å (5 O)", "Bader_charge_e": -0.49}], "trapped_electrons": {"of_the_highest_filled_level": "Sn with 4 O has 28% (and gains 0.61 e)"}, "from_the_chosen_site_Å": 0.22, "film's_change": {"furthest_move": "Zn by 1.13 Å", "move_over_0.5_Å": "2 Zn, 2 O and 1 Sn", "bonds_broken": "1 Sn–O and 3 Zn–O", "bonds_made": "1 Sn–O and 2 Zn–O"}, "trapped_electrons'_Kohn–Sham_level_eV": {"r²SCAN": -0.08, "HSE06": -0.68, "DD-PBE0": -1.5, "HISS": -1.29, "HSE06, relaxed": -0.7}, "formation_energy_eV": {"r²SCAN": 4.42, "HSE06": 4.39, "DD-PBE0": 4.47, "HISS": 5.05, "HSE06, relaxed": 4.38}}, {"charge": "−1", "starting_structures": "71, of which 36 gave electrons to the conduction band, 5 went to another place or bonding and 6 trapped their charge elsewhere in the film", "hydrogen_is": "H on metal", "hydrogen": [{"nearest_O_Å": 2.389, "its_metals": "Zn at 1.75 Å (4 O), Sn at 2.00 Å (5 O)", "Bader_charge_e": -0.51}], "trapped_electrons": {"of_the_highest_filled_level": "Sn with 3 O has 19% (and gains 0.97 e), Zn with 3 O has 10% (and gains 0.22 e)", "closest_of_those_metals": "Sn–Zn at 2.68 Å, against 3.05 in the perfect film"}, "from_the_chosen_site_Å": 0.34, "film's_change": {"furthest_move": "O by 1.26 Å", "move_over_0.5_Å": "2 O and 3 Zn", "bonds_broken": "1 Sn–O and 3 Zn–O", "bonds_made": "3 Zn–O"}, "atoms_within_3.5_Å_xyz": "H 0.00 0.00 0.00; Zn -1.00 1.29 -0.62; Sn 1.74 -0.37 -0.91; Zn 1.02 1.20 1.78; O 0.80 1.23 -1.89; Sn -0.74 -2.34 0.28; O 1.32 -2.16 -0.01; O -0.66 2.11 1.37; O 2.58 0.82 0.49; O -2.81 0.76 -1.08; O 1.45 -0.49 2.71; Zn -3.00 -0.93 -0.02; O 1.04 -1.24 -2.73", "H's_wavenumbers_cm⁻¹": [1235, 1082, 649], "trapped_electrons'_Kohn–Sham_level_eV": {"r²SCAN": -0.62, "HSE06": -1.38, "DD-PBE0": -2.21, "HISS": -2.05, "HSE06, relaxed": -1.42}, "formation_energy_eV": {"r²SCAN": 4.46, "HSE06": 4.12, "DD-PBE0": 3.79, "HISS": 4.21, "HSE06, relaxed": 4.06}, "of_which_the_images'_correction_in_r²SCAN_eV": 0.07, "to_add_for_a_free_energy_eV": {"note": "Those two gases can't be in equilibrium together. In H₂, water sets a far lower potential for O, which wasn't calculated."}}], "level_(+1/−1)_from_the_conduction_edge_eV": {"r²SCAN": 0.69, "HSE06": 0.44, "DD-PBE0": 0.07, "HISS": 0.1, "HSE06, relaxed": 0.4}, "stable_charge_at_the_conduction_edge,_before_any_hop": {"r²SCAN": "+1", "HSE06": "+1", "DD-PBE0": "+1", "HISS": "+1", "HSE06, relaxed": "+1"}, "those_methods_agree_on_it": true, "formation_energy_of_this_site's_vacancy_with_no_H,_before_any_settling_elsewhere,_by_charge_eV": {"+2": {"r²SCAN": 3.02, "HSE06": 3.35, "DD-PBE0": 4.17, "HISS": 4.63, "HSE06, relaxed": 3.43}, "0": {"r²SCAN": 3.36, "HSE06": 3.18, "DD-PBE0": 3.24, "HISS": 3.7, "HSE06, relaxed": 3.18}}, "energy_of_filling_it_from_H₂,_for_each_H,_with_electrons_at_the_conduction_edge_eV": {"from charge 0 to +1": {"r²SCAN": -0.25, "HSE06": 0.08, "DD-PBE0": 0.45, "HISS": 0.45, "HSE06, relaxed": 0.08}, "from charge +2 to +1": {"r²SCAN": 0.09, "HSE06": -0.09, "DD-PBE0": -0.48, "HISS": -0.48, "HSE06, relaxed": -0.17}}, "notes": ["At charge +1, it settled outside the places or the bonding that were searched, and the values are for where it went.", "At charge +1, the film doesn't go back once the defect is undone, but in r²SCAN stays 0.13 eV over where it began.", "At charge 0, in r²SCAN, the highest filled level lies over the conduction edge or within 0.6 eV of it, so in a larger cell the band may take its electrons.", "At charge −1, a start in which the vacancy or its H went to another place or bonding lay 0.3 eV lower in the search.", "At charge −1, the film doesn't go back once the defect is undone, but in r²SCAN stays 0.11 eV over where it began."], "note_on_the_runs": "A run of rough relaxations has up to four, with the time of all and the steps of the longest.", "run_times": ["rough r²SCAN relaxations of a search, in our DFT code, 58 runs (154 atoms): 64 to 2,068 s each on 4 vCPUs (AMD EPYC, Intel Xeon).", "relaxations with a learned potential, and not DFT, 2 runs (154 atoms): 5 to 7 s each on one shared H100.", "r²SCAN relaxation and single point, in our DFT code, 7 runs (154 atoms): 147 to 501 s each on 8 vCPUs (AMD EPYC, Intel Xeon).", "single points in HSE06, DD-PBE0, HISS, with the search for lower states, in our DFT code, 5 runs (154 atoms): 36 to 124 s each on one H100.", "HSE06 relaxation and single point, in our DFT code, 5 runs (154 atoms): 21 to 54 s each on one H100.", "r²SCAN force constants by finite differences, in our DFT code, 3 runs (154 atoms): 130 to 278 s each on 8 vCPUs (AMD EPYC, Intel Xeon).", "the molecule O₂ in each method, in our DFT code (2 atoms): 188 s on 8 vCPUs (Intel Xeon).", "the molecule H₂ in each method, in our DFT code (2 atoms): 237 s on 8 vCPUs (Intel Xeon).", "single points in r²SCAN, HSE06, DD-PBE0, HISS, with the search for lower states, in our DFT code (154 atoms): 136 s on one H100.", "single points in HSE06, with the search for lower states, in our DFT code (154 atoms): 33 s on one H100."]}